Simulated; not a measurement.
{"formula": "KCa(NH2)3", "space_group": "P2_1/c", "property": "surface energy and band edges", "of": {"face": "(0 1 0)", "termination": "H, with KNH3 at 0.93 Å beneath it as cut"}, "method": {"name": "r²SCAN on a slab, with HSE06 for the band edges that are marked so", "program": "dft", "known_error": "In our tests on ten faces, ionisation energies were on average 0.4 eV off in HSE06 and 0.8 in r²SCAN, and up to 1.1 and 1.7 too low (MgO), and seven faces' affinities 0.3 and 0.4 eV off on average, and up to 0.9 and 1.2; the surface energy is untested."}, "notes": ["The cut breaks 9.5 K–N (2.95 to 3.34 Å) bonds per nm², for the two new faces together.", "The slab is bare and stoichiometric. A learned potential (PET-OMat) chose its cut and starting positions, from which r²SCAN relaxed it, with its middle held. A reconstruction may have been missed.", "The remaining notes are on the crystal's structure and ground state.", "The gap in r²SCAN is typically 20 to 30% too narrow, by our tests."], "caution": "Some of these results are doubtful; see the notes after them.", "values": {"surface_energy_J_per_m2": 0.13, "ionisation_energy_eV": 3.73, "electron_affinity_eV": 0.99, "ionisation_energy_hse06_eV": 4.33, "electron_affinity_hse06_eV": 0.72, "gap_at_face_eV": 2.74, "tensile_surface_stress_averaged_over_directions_N_per_m": 0.2, "outer_atoms_move_out_from_slab_middle_A": {"H": -0.06}}, "structure": {"cell": {"a": 6.638, "b": 11.503, "c": 6.643, "beta": 107.51}, "sites": [["K", "4e", 0.2485, 0.088, 0.1132], ["Ca", "4e", 0.3389, 0.7382, 0.5857], ["N", "4e", 0.0917, 0.6644, 0.7643], ["N", "4e", 0.303, 0.5895, 0.3132], ["N", "4e", 0.4011, 0.1711, 0.567], ["H", "4e", 0.0557, 0.5921, 0.8355], ["H", "4e", 0.0462, 0.2106, 0.7732], ["H", "4e", 0.1453, 0.5902, 0.2318], ["H", "4e", 0.2477, 0.1626, 0.5658], ["H", "4e", 0.3457, 0.5088, 0.2773], ["H", "4e", 0.4468, 0.0863, 0.5638]], "relaxed_in": "r²SCAN", "starting_structure": "a calculated one from the Materials Project", "slab": {"atoms": 88, "thickness_A": 23.0, "surface_cell": {"a": 6.64, "b": 6.64, "gamma": 107.5}}}, "ground_state": {"method": "r²SCAN", "program": "dft", "energy_above_hull_meV_per_atom": 0, "magnetic_order": "none"}, "notes_on_the_results": {"notes": ["The face is weakly bound and r²SCAN lacks long-range dispersion forces, so its surface energy may be too low."]}, "run_times": {"this_property": ["The learned potential PET-OMat, first guess at the structure, which DFT may not use (44 atoms): 18 s on 4 vCPUs (AMD EPYC).", "The learned potential PET-OMat, screening and relaxations of candidate slabs, 4 runs: from 2.8 min (at most 128 atoms, 1 face) to 31 min (at most 200 atoms, 10 faces) on 16 vCPUs (AMD EPYC), summing to 47 min.", "r²SCAN relaxation in a fixed cell, 8 runs (cell with vacuum): from 20 s (44 atoms, 9 k-points, 8 steps) to 94 s (132 atoms, 6 k-points, 11 steps) on 16 vCPUs (AMD EPYC), summing to 6.2 min.", "r²SCAN single point, 13 runs: from 9 s (44 atoms, 32 k-points) to 45 s (132 atoms, 8 k-points, cell with vacuum) on 16 vCPUs (AMD EPYC), summing to 5.2 min.", "r²SCAN single point (44 atoms, 4 k-points, cell with vacuum): 16 s on 4 vCPUs (AMD EPYC).", "r²SCAN single point with band energies, 4 runs (cell with vacuum): from 41 s (88 atoms, 16 k-points, bands at 20 k-points) to 72 s (132 atoms, 8 k-points, bands at 14 k-points) on 16 vCPUs (AMD EPYC), summing to 4.1 min.", "r²SCAN single point with band energies, 2 runs (44 atoms, bands at 1 k-point): 17 s (20 k-points) and 19 s (18 k-points) on 4 vCPUs (Intel Xeon).", "HSE06 single point with band energies (44 atoms, 18 k-points, bands at 1 k-point): 21 s on 16 vCPUs (AMD EPYC).", "HSE06 single point, 3 runs (4 k-points, cell with vacuum): from 18 s (44 atoms) to 72 s (88 atoms) on 16 vCPUs (AMD EPYC), summing to 2.5 min.", "Together these used 18 vCPU-hours.", "These runs were for 4 cuts of its faces together."]}}